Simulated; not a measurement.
{"formula": "CuAl5Te8", "space_group": "P-42m", "property": "relaxed structure and formation energy", "method": {"name": "r²SCAN+rVV10", "program": "our DFT code", "known_error": "On compounds with a large volume per atom in our tests, it missed measured formation enthalpies by 0.06 eV per atom and volumes by 1.7% on average. Its competing phases and elements may have used any of our builds. Put on one zero, their energies agreed within 0.13 meV per atom in nine of ten, but about one magnetic run in fifty ended in another state."}, "notes": ["A learned potential took the relaxation's first steps, and DFT finished it. No distortion of lower symmetry was looked for, except any that an order of spins or orbitals brings, so the crystal may be unstable against one.", "The values with spin–orbit coupling rest on a further run, with no atom moved. All the others leave it out. In our tests on six compounds, our DFT code and VASP differed by 0.01 eV per atom on average in the coupling's effect on the formation energy.", "The hull is built from a list of measured and predicted phases of these elements, in the same method. Most of those were relaxed by a learned potential and then loosely by DFT, which in a few left the potential's cell as it was.", "In our tests the cohesive energies of 22 transition metals missed by 0.4 eV per atom on average, and a compound carries its elements' errors in proportion.", "A label such as Al1 counts that element's sites, in the structure's order.", "The formation energy is relative to fcc Cu, fcc Al and trigonal Te.", "r²SCAN+rVV10 puts Cu's and Ag's filled d levels too high, so such a compound's gap is typically 0.6 to 1.1 eV too narrow, and can close."], "structure": {"cell": {"a": 5.917, "c": 12.037}, "sites": [["Cu", "1a", 0, 0, 0], ["Al", "1b", 0.5, 0.5, 0.5], ["Al", "4m", 0, 0.5, 0.2441], ["Te", "4n", 0.2338, 0.2338, 0.3831], ["Te", "4n", 0.2593, 0.2593, 0.8839]], "relaxed_in": "r²SCAN+rVV10", "before_relaxation": {"source": "a calculated one, made by putting other elements into a structure from the Materials Project or the Crystallography Open Database and relaxing it with the learned potential PET-OMat", "space_group": "P-42m", "cell": {"a": 5.997, "c": 12.164}, "sites": [["Cu", "1a", 0, 0, 0], ["Al", "1b", 0.5, 0.5, 0.5], ["Al", "4m", 0, 0.5, 0.2448], ["Te", "4n", 0.2342, 0.2342, 0.3832], ["Te", "4n", 0.2585, 0.2585, 0.8825]]}}, "values": {"formation_energy_eV_per_atom": -0.483, "energy_above_hull_meV_per_atom": 8, "cohesive_energy_eV_per_atom": 3.55, "band_gap_eV": 1.15, "gap_is_direct": false, "least_direct_gap_eV": 1.29, "density_g_per_cm3": 4.8, "volume_Å3_per_atom": 30.1, "magnetic_order": "none", "formation_energy_with_spin_orbit_eV_per_atom": -0.473, "band_gap_with_spin_orbit_eV": 1.14, "least_direct_gap_with_spin_orbit_eV": 1.14, "dimensions_of_bonding": 3, "is_polar": false, "nearest_neighbours_Å": {"Cu–Te": 2.58, "Al–Te": 2.6}, "neighbours": {"Cu": "4 Te at 2.58 Å [CuTe₄ tetrahedron, angles 107 to 114°]", "Al1": "4 Te at 2.63 Å [AlTe₄ tetrahedron, angles 107 to 115°]", "Al2": "4 Te (2 at 2.60 and 2 at 2.68 Å) [AlTe₄ tetrahedron, angles 103 to 113°]", "Te1": "3 Al (1 at 2.63 and 2 at 2.68 Å)", "Te2": "1 Cu at 2.58 Å and 2 Al at 2.60 Å"}, "lowest_mixture_of_other_formulas": [{"formula": "Al2Te3", "space_group": "P2_1/c", "share_of_atoms": 0.714, "formation_energy_eV_per_atom": -0.526, "structure_is_from": "the Materials Project"}, {"formula": "CuAlTe2", "space_group": "I-42d", "share_of_atoms": 0.286, "formation_energy_eV_per_atom": -0.398, "structure_is_from": "the Materials Project"}], "energy_above_that_mixture_meV_per_atom": 6}, "notes_on_the_results": {"notes": ["Through its 4 Te, Cu shares corners with 8 Al. Through its 4 Te, Al1 shares corners with 8 Al (Al–Te–Al 107°). Through its 4 Te, Al2 shares corners with 2 Cu and 6 Al (Al–Te–Al 102 to 107°).", "The crystal lies 8 meV per atom above another structure of this formula, one built by analogy with a form of CuIn₅Te₈, in space group C2. That structure has a formation energy of −0.491 eV per atom and 30.2 Å³ per atom, and is listed with 14 atoms in its primitive cell. On its own mesh of k-points, that structure's gap is 1.2 eV in r²SCAN+rVV10.", "No moments survive from a start with parallel spins.", "The band gap is indirect, from A to Γ. The least direct gap lies at Γ."]}, "run_times": {"relaxation_and_ground_state": ["The learned potential PET-MAD, first guess at the structure, which DFT may not use (14 atoms): 11 s on 4 vCPUs (AMD EPYC).", "Our DFT code, r²SCAN+rVV10 single point, 3 runs (14 atoms): from 7 s (16 k-points) to 26 s (100 k-points) on 4 vCPUs (Intel Xeon), summing to 47 s.", "Our DFT code, r²SCAN+rVV10 relaxation (14 atoms, 32 k-points, 5 steps): 69 s on 4 vCPUs (AMD EPYC 7R43).", "Our DFT code, r²SCAN+rVV10 single point with band energies, 2 runs (14 atoms, 32 k-points): 9 s (bands at 9 k-points) and 21 s (bands at 25 k-points) on 4 vCPUs.", "Our DFT code, r²SCAN+rVV10+SOC single point with band energies (14 atoms, 16 k-points, bands at 9 k-points): 14 s on 16 vCPUs (AMD EPYC).", "Together these used 14 vCPU-minutes."]}}